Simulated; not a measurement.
{"formula": "Nb3SeI6Cl", "space_group": "P3m1", "property": "Bader charges", "method": {"name": "r²SCAN+rVV10, with Bader's analysis of the density", "program": "our DFT code", "known_error": "In our tests on over 100 crystals, our DFT code's and VASP's mean charges of an element differed by 0.01 e in the median, and by about 0.3 e at most, in perchlorates, where our DFT code's match a calculation with all the electrons."}, "notes": ["Sites are numbered by element in the order of the structure's list, and are given only where an element's atoms differ by 0.05 e or more.", "A Bader charge is not an oxidation state: in a salt it's usually smaller, and in an alloy it also counts how the atoms share the space.", "Our own script averages the atoms' charges, and gives any maximum of the density on a bond between two like atoms of a non-metal or metalloid to those atoms.", "The values leave out spin–orbit coupling."], "caution": "The crystal's structure or ground state is in some doubt; see the notes after the results.", "values": {"mean_charges_e": {"Nb": 1.35, "Se": -0.76, "I": -0.43, "Cl": -0.71}, "charges_of_unlike_sites_e": {"I1": -0.46, "I2": -0.39}, "mean_basin_volumes_Å3": {"Nb": 15.3, "Se": 28.3, "I": 38.5, "Cl": 28.6}}, "structure": {"cell": {"a": 7.489, "c": 6.867}, "sites": [["Nb", "3d", 0.1335, 0.8665, 0], ["Se", "1a", 0, 0, 0.2675], ["I", "3d", 0.5023, 0.4977, 0.2319], ["I", "3d", 0.8299, 0.1701, 0.7286], ["Cl", "1b", "1/3", "2/3", 0.8334]], "relaxed_in": "r²SCAN+rVV10", "starting_structure": "a calculated one, made by putting other elements into a structure from the Materials Project or the Crystallography Open Database and relaxing it with the learned potential PET-OMat"}, "ground_state": {"method": "r²SCAN+rVV10", "program": "our DFT code", "energy_above_hull_meV_per_atom": 40, "magnetic_order": "none"}, "notes_on_the_results": {"notes": ["The remaining notes are on the crystal's structure and ground state.", "At its size, the gap in r²SCAN+rVV10 is typically 20 to 40% too narrow, by our tests, and can be under half the real one."]}, "run_times": {"this_property": ["Our DFT code, r²SCAN+rVV10 single point with Bader charges (11 atoms, 150 k-points): 88 s on 4 vCPUs (Intel Xeon)."]}}